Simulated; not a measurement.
{"formula": "CsCrP2S7", "space_group": "C2", "property": "lattice thermal conductivity", "of": {"temperature_K": 300}, "method": {"name": "the phonons' Boltzmann equation with three-phonon, four-phonon and isotope scattering but none by spins, and wave-like tunnelling between branches, on forces from r²SCAN", "program": "The DFT code, phono3py 4.13 and FourPhonon 1.3, with our own scripts for the force constants and the isotopes' scattering", "known_error": "In our test of r²SCAN near 300 K on 44 crystals that are bonded in three dimensions, it lay typically 13% above single crystals' measured values and 50% above polycrystals', and one in ten was off by a factor of 2. None of those was a metal or a magnet, or held hydrogen. Our tests used an earlier version of our scripts."}, "notes": ["The conductivity is a mean over directions, for the perfect lattice as it is at 0 K, whether or not that survives to this temperature.", "The force constants were fitted to the forces in 70 randomly displaced supercells, with Born charges found by perturbation theory with PBEsol+U, on the crystal as relaxed in that, with a U of 2.8 eV on Cr.", "The forces are those of the antiferromagnetic state that was calculated, at 0 K. Heat that the spins carry is left out, and so is their scattering of phonons. That scattering would lower the lattice's part, above all where the spins are disordered. In our test at 300 K, MnF₂, MnO and MnTe, and NiO and Fe₂O₃ with a U, came out at 0.7 to 1.4 times their measured conductivities, but Cr₂O₃ at 3.4 times.", "The strongest bonds set the cubic forces' share, which says little of a loosely held atom.", "The carriers' medians are weighted by the heat that each mode carries, and that of the free path needn't be the product of the other two. These medians follow whichever modes still carry the heat, so more scattering can raise them.", "The carriers' speed along a direction is only its part that way, and the figures that name no direction are of the mean.", "Branches are counted from the lowest at each wavevector.", "The phonons' mesh has 882 wavevectors, and a listed mode's share of the heat is that of all its equivalent wavevectors together. The modes nearest Γ also stand for the longer waves that the mesh misses, so their shares, and those of the lowest frequencies, depend on the mesh. The four-phonon rates are sampled at random, so the lifetime and share of a mode that is scattered mostly that way can be far off.", "Tunnelling between branches is in the conductivity, and is left out of the shares of the heat and of the medians.", "An element's sites are numbered in the order in which the structure lists them.", "The heat capacity and the diffusivity too are the vibrations' alone.", "Wavevectors q are in the reciprocal axes of the conventional cell.", "The remaining notes are on the crystal's structure and ground state.", "r²SCAN can choose the wrong magnetic order, or give one to a crystal that really has none."], "caution": "Some of these results are doubtful; see the notes after them.", "values": {"conductivity_W_per_m_K": 0.81, "conductivity_by_axis_W_per_m_K": {"a": 1.4, "b": 0.8, "c": 0.22}, "principal_conductivities_W_per_m_K": [0.2, 0.8, 1.4], "isotopically_pure_conductivity_W_per_m_K": 0.82, "conductivity_in_100_nm_grains_W_per_m_K": 0.76, "conductivity_by_axis_within_one_100_nm_grain_W_per_m_K": {"a": 1.4, "b": 0.73, "c": 0.2}, "frequency_below_which_heat_is_carried_in_100_nm_grains_cm-1": {"50%": 63, "90%": 253}, "percent_of_heat_by_the_lowest_three_branches_in_100_nm_grains": 36, "lattice_thermal_diffusivity_mm2_per_s": 0.6, "isochoric_heat_capacity_MJ_per_m3_K": 1.36, "heat_carriers": {"median_free_path_nm": null, "median_speed_km_per_s": 1.4, "median_lifetime_ps": null, "percent_of_heat_capacity_that_carries_half_the_heat": null}, "heat_carriers_along_the_best_direction": {"median_speed_km_per_s": 1.2, "median_lifetime_ps": null, "percent_of_heat_capacity_that_carries_half_the_heat": null}, "heat_carriers_along_the_worst_direction": {"median_speed_km_per_s": 0.87, "median_lifetime_ps": null, "percent_of_heat_capacity_that_carries_half_the_heat": null}, "frequency_below_which_heat_is_carried_cm-1": {"50%": 59, "90%": 252}, "percent_of_heat_by_frequency_cm-1": {"0 to 50": 45, "50 to 100": 17, "100 to 150": 11, "150 to 200": 7, "200 to 250": 10, "250 to 300": 7, "over 300": 3}, "percent_of_heat_by_branch": {"1": 6, "2": 18, "3": 15, "4": 7, "5": 7, "6": 6, "7 to 33": 40}, "modes_that_carry_the_most_heat": [{"branch": 3, "at": "q = (0, 1/7, 1/9)", "equivalent_wavevectors": 4, "frequency_cm-1": 19, "speed_km_per_s": 2.9, "lifetime_ps": null, "percent_of_heat": null}, {"branch": 3, "at": "q = (0, 1/7, 0)", "equivalent_wavevectors": 2, "frequency_cm-1": 18, "speed_km_per_s": 2.9, "lifetime_ps": null, "percent_of_heat": null}, {"branch": 2, "at": "q = (0, 1/7, 0)", "equivalent_wavevectors": 2, "frequency_cm-1": 14, "speed_km_per_s": 2.7, "lifetime_ps": null, "percent_of_heat": null}, {"branch": 2, "at": "q = (1/7, 0, 0)", "equivalent_wavevectors": 2, "frequency_cm-1": 16, "speed_km_per_s": 2.4, "lifetime_ps": null, "percent_of_heat": null}, {"branch": 3, "at": "q = (0, 0, 1/9)", "equivalent_wavevectors": 2, "frequency_cm-1": 13, "speed_km_per_s": 2.1, "lifetime_ps": null, "percent_of_heat": null}, {"branch": 2, "at": "q = (0, 1/7, 1/9)", "equivalent_wavevectors": 4, "frequency_cm-1": 16, "speed_km_per_s": 2.3, "lifetime_ps": null, "percent_of_heat": null}, {"branch": 2, "at": "q = (1/7, 0, −1/9)", "equivalent_wavevectors": 2, "frequency_cm-1": 17, "speed_km_per_s": 2.5, "lifetime_ps": null, "percent_of_heat": null}, {"branch": 1, "at": "q = (0, 1/7, 0)", "equivalent_wavevectors": 2, "frequency_cm-1": 6, "speed_km_per_s": 1.3, "lifetime_ps": null, "percent_of_heat": null}], "heat_capacity_weighted_anharmonic_linewidth_percent_of_frequency": 2.6, "cubic_forces_at_classical_thermal_displacements_percent_of_harmonic": 17, "four_phonon_percent_of_heat_carrying_phonons_scattering": 24, "tunnelling_percent_of_conductivity": 16}, "structure": {"cell": {"a": 8.635, "b": 9.656, "c": 6.95, "beta": 96.97}, "sites": [["Cs", "2a", 0, 0, 0], ["Cr", "2b", 0, 0.589, 0.5], ["P", "4c", 0.2007, 0.2411, 0.5715], ["S", "2b", 0, 0.1116, 0.5], ["S", "4c", 0.1419, 0.4149, 0.706], ["S", "4c", 0.1621, 0.618, 0.2425], ["S", "4c", 0.1805, 0.7591, 0.6606]], "relaxed_in": "r²SCAN", "starting_structure": "a measured one from the Crystallography Open Database"}, "ground_state": {"method": "r²SCAN", "program": "dft", "energy_above_hull_meV_per_atom": 0, "magnetic_order": "antiferromagnetic"}, "notes_on_the_results": {"notes": ["The isotopes' scattering is by Tamura's formula, with each atom's density of modes from our own sum over 30,303 wavevectors, in place of phono3py's widths.", "The direction of the lowest principal value lies 1° from the normal to a and b.", "In a piezoelectric crystal single modes' lifetimes are sensitive to the dynamical quadrupoles, which are left out. So the listed modes have no lifetimes or shares of the heat, and only the speed is given for the carriers.", "The conductivity would be 34% higher without four-phonon scattering, and 3% lower in the relaxation-time approximation.", "Our own correction for the longest sound waves, which phono3py's mesh samples poorly, gives 4% of the conductivity.", "The grains' walls are taken to scatter every phonon. The conductivity in grains includes 0.13 W/(m K) of tunnelling, which was calculated again with the walls' scattering added to the modes' widths. The values by axis within one grain include tunnelling.", "Tunnelling isn't calculated again for the mean values without four-phonon scattering and with one isotope of each element, but is held at 0.13 W/(m K).", "By the fitted force constants, the lowest optical mode at Γ is 29 cm⁻¹, moving the atoms mostly along b, with 71% of its kinetic energy on Cs and 19% on S; and the lowest mode of the waves that double the cell, at q = (0, 0, 1/2), is 17 cm⁻¹, with 66% of its kinetic energy on Cs and 23% on S (11% on S4). Under 40 cm⁻¹ the fit can be off by tens of cm⁻¹, and can hide a weak instability. A mode can be low because its atoms are heavy, so these shares needn't show which atom is held most loosely.", "In its harmonic spectrum, by frozen waves, a mode at Γ or on the zone's boundary is too soft, beside the calculation's noise, to be sure of its frequency or that it's real.", "The remaining notes are on the crystal's structure and ground state.", "Without a U, the gap in r²SCAN of a compound with moments on an open d shell can be several times too narrow."]}, "run_times": {"this_property": ["Drawing of randomly displaced supercells: 2 s on 4 vCPUs (AMD EPYC).", "r²SCAN single point, 74 runs (spin-polarised): from 16 s (66 atoms, 4 k-points) to 78 s (110 atoms, 2×2×2 k-mesh) on 16 vCPUs (AMD EPYC), summing to 44 min.", "PBEsol+U single point (22 atoms, 20 k-points, spin-polarised): 22 s on 4 vCPUs (AMD EPYC).", "PBEsol+U single point (22 atoms, 72 k-points, spin-polarised): 20 s on 16 vCPUs (AMD EPYC).", "PBEsol+U relaxation (22 atoms, 20 k-points, spin-polarised, 7 steps): 19 s on 16 vCPUs (AMD EPYC).", "PBEsol+U single point with band energies, 2 runs (22 atoms, 72 k-points, spin-polarised): 38 s (bands at 39 k-points) and 51 s (bands at 69 k-points) on 16 vCPUs (AMD EPYC).", "PBEsol+U DFPT permittivity and Born charges with their ground state (22 atoms, 36 k-points, further k-points of its own for the field's response, spin-polarised): 80 s on 16 vCPUs (AMD EPYC).", "phono3py and FourPhonon, phonon Boltzmann transport with three-phonon scattering and randomly sampled four-phonon processes, after a fit of force constants to given forces (11 atoms, 882 three-phonon q-points): 8.2 min on 16 vCPUs (AMD EPYC).", "Together these used 15 vCPU-hours."]}}